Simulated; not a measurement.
{"compound": "V(C13H19)2", "formula": "C26H38V", "g_per_mol": 401.5, "ligands_with_charges_guessed_from_their_bond_lengths": {"C13H19": "C=C(C)[CH-]C1=CCC2CC1C2(C)C, bound by 5 C"}, "crystal": "The start is a measured structure (at 100 K, Fecker et al., 2013, doi:10.1021/om301189g; COD 4080016). As it's used here, it's in P2_12_12_1 and is made of molecules, with 8 C26H38V in a primitive cell.", "method": "Plane-wave PAW DFT in VASP 6.6.1, at 520 eV, without spin–orbit coupling. rev-vdW-DF2 relaxed the crystal, with its cell and in its starting symmetry unless a mode at Γ proved clearly unstable, and the free molecule. r²SCAN-D4, r²SCAN+rVV10 and, in all but the dearest crystals, PBE0-D4 are single points on those structures. The compound is taken to stay this crystal and to evaporate whole: melting, other crystal forms, the loss of a ligand and decomposition weren't calculated, so a value doesn't show that it can be sublimed. Each molecule is in a cube that keeps it over 9 Å from its images, with a dipole correction. The crystal's k-mesh is 2×1×1 for its energies, in a primitive cell of 12.0×14.9×23.9 Å, and repeats over at least 10.5 Å for its relaxation. This crystal has no PBE0-D4, as it would probably have taken over 10 hours on the one machine of 32 CPUs that a run has. No larger or smaller molecule was tried in the vapour. Its vibrations weren't calculated, so it has no vapour pressure, and the crystal's stability is untested.", "known_errors": ["In a check against measurements, rev-vdW-DF2 met our marks for enthalpies and temperatures, but missed our mark for changes between like compounds. They're mostly halides, carbonyls, cyclopentadienyls and β-diketonates, with no amide or alkoxide. Some vibrations, single points and gases' shapes were redone after its first scores.", "On 69 measured crystals the enthalpy's mean error was 13% in rev-vdW-DF2, 13% in r²SCAN-D4, 19% in r²SCAN+rVV10 and 11% in PBE0-D4, with biases of +8%, +3%, +17% and +3%. Part of that is the measurements', as two of one compound differ by 13% on average, in the 39 that have several. In rev-vdW-DF2 the change between 92 like pairs was off by 14 kJ/mol (81% of its mean size), with the right sign in 40 of the 53 changes of 10 kJ/mol or more.", "On 29, the kelvins at which a measured pressure is reached were off by 8%, 12%, 8% and 12%, in that order of methods, and the pressures by a mean 1.0, 1.6, 1.0 and 1.7 powers of ten. For the 16 metal-organics, hypothetical packings included, log10 of the calculated pressure over the measured one averaged +1.2, +1.9, +0.1 and +2.4, and 9 M(acac)3's entropies of sublimation were 12 to 20% too high, which r²SCAN+rVV10's high enthalpies offset.", "Hypothetical packings were off by 24% in 25 enthalpies and 15% in 6 temperatures, in rev-vdW-DF2. The worst temperature, ZrBr4's, was off by -44%.", "A second DFT program, our DFT code, repeated 44 early crystals' static energies on the same structures. It differed by a mean 1.5% in r²SCAN+rVV10, but was always lower in rev-vdW-DF2: by 4 to 7% for compounds with carbon, and by up to 18% for halides.", "In small crystals, 680 eV (six tested) or finer grids (five) moved the static energies by 0.6% at most. Another 3 Å on the least vacuum and the mesh's least repeat (eleven) moved them by up to 0.3%, or 2% in SbI3. A larger cell for the vibrations moved six crystals' entropies by up to 1.6%, and their lowest optical modes by up to 7%, but in 39 whose first cell had forces of over 0.04 eV/Å it moved the entropy by up to 6%, and in 17 of those a low mode by 10 to 58%. ", "For a random 30 early molecules of over 35 atoms, a longer search of the gas's shapes, from another seed, gained at most 0.6 kJ/mol (0.3% of the static energy). "], "spin": {"net_unpaired_electrons": "1", "about": "The lowest that was found in r²SCAN, for the molecule in its starting shape. It's held in both phases, with the crystal's molecules parallel.", "others_in_kJ_per_mol_above_it": {"3": 91}}, "sublimation": [{"change": "V(C13H19)2, crystal → V(C13H19)2, gas", "static_energy_kJ_per_mol": {"rev-vdW-DF2": 136.6, "r²SCAN-D4": 116.4, "r²SCAN+rVV10": 139.9, "range": "23.5 kJ/mol, 18% of their mean size"}, "enthalpy_at_298_K_kJ_per_mol_guessed_as_2RT_less": {"rev-vdW-DF2": 131.6, "r²SCAN-D4": 111.4, "r²SCAN+rVV10": 134.9, "range": "23.5 kJ/mol, 19% of their mean size"}}], "parts_of_the_first_static_energy_kJ_per_mol": {"parting_the_rigid_molecules_in_rev-vdW-DF2": 140.6, "their_relaxing_in_the_gas_in_rev-vdW-DF2": -4.0, "the_D4_term_of_r²SCAN-D4": 89.3}, "in_rev-vdW-DF2": {"mean_bonds_Å": {"measured": {"V–C": 2.23}, "relaxed_crystal": {"V–C": 2.219}, "gas": {"V–C": 2.218}}, "crystal": {"density_g_per_cm3": 1.242, "short_contacts_between_molecules_Å": {"H···H": 1.97, "C···H": 2.61, "C···C": 3.39}, "space_group": "P2_12_12_1", "hall_symbol": "P 2ac 2ab", "cell_Å_and_degrees": [12.014, 14.93, 23.949, 90.0, 90.0, 90.0], "fractional_sites": "V 0.0029 0.0334 0.5446; V 0.8925 0.4892 0.6799; C 0.5119 0.0401 0.5757; C 0.6049 0.9545 0.4999; C 0.2982 0.8460 0.6420; C 0.3683 0.7696 0.5566; C 0.0185 0.1923 0.4406; C 0.1577 0.2247 0.5607; C 0.7330 0.0438 0.6220; C 0.1604 0.8303 0.5105; C 0.7839 0.8969 0.5782; C 0.0618 0.8240 0.6018; C 0.6876 0.9515 0.6029; C 0.1554 0.7810 0.5674; C 0.7192 0.0734 0.5603; C 0.2337 0.9012 0.5409; C 0.6229 0.0019 0.5555; C 0.2716 0.8235 0.5814; C 0.0379 0.0244 0.4564; C 0.0168 0.1282 0.6125; C 0.8530 0.9523 0.5374; C 0.0680 0.9261 0.6006; C 0.8740 0.1079 0.4939; C 0.1827 0.0589 0.5666; C 0.9757 0.1048 0.4637; C 0.1185 0.1349 0.5820; C 0.8184 0.0418 0.5265; C 0.1601 0.9658 0.5730; C 0.5957 0.6476 0.7924; C 0.5190 0.7361 0.7135; C 0.3767 0.4572 0.7118; C 0.2976 0.5444 0.6330; C 0.7472 0.2884 0.6868; C 0.8573 0.3532 0.5671; C 0.7267 0.6904 0.6614; C 0.1548 0.4741 0.7557; C 0.8292 0.6836 0.7519; C 0.1231 0.6216 0.7102; C 0.7327 0.7295 0.7212; C 0.2127 0.5609 0.7353; C 0.6578 0.6126 0.6874; C 0.1662 0.4402 0.6946; C 0.6191 0.6815 0.7335; C 0.2715 0.5026 0.6894; C 0.8907 0.3803 0.7385; C 0.8562 0.5171 0.5932; C 0.8271 0.5824 0.7435; C 0.0470 0.5701 0.6707; C 0.7164 0.4526 0.7022; C 0.0130 0.4191 0.6242; C 0.7854 0.3765 0.7112; C 0.9114 0.4327 0.5948; C 0.7351 0.5449 0.7143; C 0.0734 0.4792 0.6591; H 0.5189 0.0790 0.6144; H 0.4513 0.9859 0.5830; H 0.4763 0.0846 0.5434; H 0.5410 0.9018 0.5043; H 0.6811 0.9234 0.4836; H 0.5750 0.0023 0.4682; H 0.3035 0.7841 0.6671; H 0.2357 0.8895 0.6615; H 0.3795 0.8800 0.6453; H 0.4471 0.8071 0.5611; H 0.3574 0.7544 0.5119; H 0.3780 0.7056 0.5790; H 0.9917 0.1997 0.3966; H 0.1100 0.1950 0.4408; H 0.9870 0.2507 0.4638; H 0.2072 0.2591 0.5933; H 0.0877 0.2690 0.5501; H 0.2111 0.2179 0.5236; H 0.8180 0.0463 0.6390; H 0.6761 0.0792 0.6503; H 0.0811 0.8537 0.4928; H 0.2067 0.7937 0.4781; H 0.7500 0.8374 0.5565; H 0.8358 0.8706 0.6126; H 0.0667 0.8009 0.6457; H 0.9808 0.7996 0.5858; H 0.6379 0.9114 0.6327; H 0.1493 0.7073 0.5677; H 0.6984 0.1440 0.5515; H 0.2983 0.9364 0.5168; H 0.1205 0.0309 0.4376; H 0.9956 0.9620 0.4449; H 0.0105 0.0849 0.6493; H 0.9676 0.1895 0.6165; H 0.8947 0.9132 0.5046; H 0.0297 0.9590 0.6367; H 0.8393 0.1752 0.4991; H 0.2526 0.0731 0.5386; H 0.5187 0.6071 0.7926; H 0.5824 0.7047 0.8210; H 0.6629 0.6059 0.8096; H 0.5024 0.7928 0.7419; H 0.5297 0.7635 0.6712; H 0.4437 0.6936 0.7129; H 0.4039 0.4036 0.6830; H 0.3657 0.4273 0.7534; H 0.4453 0.5061 0.7148; H 0.3698 0.5898 0.6368; H 0.2275 0.5827 0.6157; H 0.3196 0.4919 0.6024; H 0.6999 0.2514 0.7190; H 0.8182 0.2457 0.6750; H 0.6924 0.2966 0.6504; H 0.8860 0.3484 0.5233; H 0.7664 0.3616 0.5658; H 0.8764 0.2892 0.5876; H 0.8061 0.6725 0.6414; H 0.6773 0.7314 0.6324; H 0.0696 0.4811 0.7722; H 0.2048 0.4353 0.7855; H 0.9088 0.7130 0.7372; H 0.8249 0.6985 0.7971; H 0.0751 0.6531 0.7445; H 0.1626 0.6778 0.6874; H 0.7354 0.8027 0.7264; H 0.2670 0.5977 0.7644; H 0.5935 0.5801 0.6615; H 0.1772 0.3678 0.6872; H 0.9012 0.4180 0.7773; H 0.9429 0.3202 0.7363; H 0.9027 0.5788 0.5850; H 0.7721 0.5183 0.5757; H 0.8658 0.5445 0.7776; H 0.0077 0.6119 0.6387; H 0.6451 0.4405 0.6746; H 0.0404 0.3493 0.6273"}, "gas": {"V(C13H19)2": {"search": "The learned potential OrbMol-v2 relaxed 24 shaken starts, with any groups turned, and no other isomer tried. DFT relaxed the shape that it has in the crystal's start, and the potential's lowest. They ended within 0.3 kJ/mol.", "ligand_atoms_at_bonding_distance": "V has 10 C", "dipole_D_in_r²SCAN": 0.02, "structure_Å": "V -0.348 0.083 0.567; C -3.359 2.278 -4.002; C -1.475 3.530 -2.979; C 2.844 -3.855 0.748; C 4.771 -2.613 1.700; C -1.617 2.087 3.064; C -2.211 -1.177 3.176; C -2.196 0.058 -2.589; C 3.278 -0.316 0.825; C 0.113 0.976 -2.759; C 2.245 -1.536 -1.084; C -1.248 0.918 -3.462; C 3.497 -1.453 -0.204; C -2.459 1.359 -1.774; C 2.518 -1.373 1.678; C -2.133 2.161 -3.094; C 3.424 -2.467 0.990; C 0.507 1.675 1.747; C -1.982 -1.324 0.657; C -0.037 1.275 -1.271; C 0.970 -1.497 -0.249; C -1.692 1.881 0.567; C 0.042 -1.488 2.122; C -0.902 1.899 1.748; C -1.362 -1.360 1.941; C -1.335 1.575 -0.778; C 1.097 -1.518 1.165; H -3.890 1.325 -4.138; H -3.061 2.640 -5.000; H -4.076 3.005 -3.585; H -1.155 3.883 -3.974; H -0.599 3.531 -2.316; H -2.193 4.267 -2.583; H 3.524 -4.447 0.112; H 1.858 -3.830 0.265; H 2.733 -4.396 1.703; H 4.643 -3.140 2.661; H 5.258 -1.650 1.908; H 5.463 -3.211 1.084; H -1.600 3.157 3.336; H -1.111 1.542 3.874; H -2.669 1.768 3.027; H -2.595 -2.160 3.501; H -3.086 -0.544 2.967; H -1.652 -0.741 4.016; H -1.745 -0.782 -2.043; H -3.086 -0.294 -3.124; H 2.698 0.555 0.489; H 4.204 0.028 1.302; H 0.743 1.756 -3.226; H 0.642 0.020 -2.925; H 2.265 -2.471 -1.676; H 2.269 -0.712 -1.820; H -1.142 0.675 -4.532; H 4.420 -1.454 -0.810; H -3.450 1.503 -1.315; H 2.554 -1.290 2.776; H 0.982 1.538 2.724; H 1.151 2.185 1.025; H -1.711 -2.052 -0.113; H -3.042 -1.049 0.633; H 0.841 1.746 -0.818; H 0.107 -1.971 -0.726; H -2.774 1.928 0.738; H 0.385 -1.361 3.156"}}}, "run_times": ["r²SCAN single point on a molecule, to choose its spin, in VASP, 2 runs (65 atoms): 179 to 262 s each on 16 vCPUs (AMD EPYC).", "rev-vdW-DF2 relaxation of a crystal and its cell in VASP, 2 runs (520 atoms): 11,467 to 11,628 s each on 32 vCPUs (AMD EPYC).", "single points on a crystal, up to r²SCAN+rVV10, in VASP (520 atoms): 5,907 s on 32 vCPUs (AMD EPYC).", "rev-vdW-DF2 single point on a molecule in its crystal's shape, in VASP, 2 runs (65 atoms): 1,335 to 2,554 s each on 16 vCPUs (AMD EPYC, Intel Xeon).", "a search of a molecule's shapes, with the learned potential OrbMol-v2 (65 atoms): 223 s on 8 vCPUs (AMD EPYC).", "rev-vdW-DF2 relaxation of a molecule in VASP, 2 runs (65 atoms): 1,873 to 2,298 s each on 16 vCPUs (Intel Xeon).", "single points on a molecule, up to r²SCAN+rVV10, in VASP (65 atoms): 4,411 s on 16 vCPUs (AMD EPYC).", "single points on a molecule, up to PBE0, in VASP (65 atoms): 5,465 s on 16 vCPUs (AMD EPYC)."]}